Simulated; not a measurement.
{"formula": "La2Au3Ga", "space_group": "Imm2", "property": "optical response and colour of a metal", "method": {"name": "r²SCAN", "program": "dft", "known_error": "In our tests on 21 metals, its reflectance near 633 nm missed the measured one by 4 percentage points in the median, but by 19 to 28 in copper, TiN and AuAl₂, and in an earlier test by 38 in VN."}, "notes": ["The spectrum is that of independent particles, without local fields or spin–orbit coupling. The free electrons' damping isn't calculated, but taken as 0.1 eV. The transitions between bands are smeared by 0.1 eV, and their lifetimes, which would smooth peaks and dips, are left out.", "A reflectance is a flat surface's at normal incidence, and the colour is that of its mirror reflection in daylight. They and ε are means over polarisations. The film is free-standing and has that mean ε, and the sunlight is AM1.5G. The sphere is far smaller than the wavelength, and a value for a range is a mean over photon energy.", "r²SCAN puts the filled d bands of Au too high, so any transitions from them begin too low, in a true metal by some tenths of an eV. r²SCAN misplaces the f levels of La, so the transitions from or to them are unreliable.", "The lowest plasmon is taken as the first energy at which ε₁ rises through zero with an ε₂ under 2, or under 5 if that zero is sharp. The strongest peak of energy loss can lie far higher. Over 8 eV ε₁ often grazes zero, so the plasmon can be many eV wide, and another zero could have counted. Its energy hasn't been tested against measurement."], "values": {"unscreened_plasma_energy_of_free_electrons_eV": 3.62, "least_unscreened_plasma_energy_over_polarisations_eV": 3.44, "polarisation_of_plasmon_and_onset": "along a", "lowest_plasmon_eV": 11.34, "interband_onset_eV": null, "reflectance_percent": {"450 nm": 41, "550 nm": 51, "633 nm": 50, "650 nm": 51}, "permittivity_at_633_nm": {"ε1": -2.4, "ε2": 12}, "interband_ε2": {"0.5 eV": 89, "0.75 eV": 45, "1 eV": 39, "1.25 eV": 23, "1.5 eV": 15, "2 eV": 12, "3 eV": 7.7, "5 eV": 9.4}, "plasmonic_quality_−ε1/ε2_at_633_nm": 0.2, "colour_CIELAB": {"L*": 76, "a*": -3, "b*": 9, "C*": 9}, "sunlight_absorbed_by_an_opaque_piece_percent": 41, "daylight_through_a_10_nm_film_percent": 37, "width_of_hyperbolic_range_eV": 0.0, "absorption_of_a_small_sphere_in_water_um2_per_um3": {"400 to 700 nm": 26, "700 to 1350 nm": 6.8}, "mean_interband_ε2_from_800_to_2500_nm": 38}, "structure": {"cell": {"a": 4.073, "b": 4.347, "c": 16.851}, "sites": [["La", "2a", 0, 0, 0], ["La", "2b", 0, 0.5, 0.2479], ["Au", "2a", 0, 0, 0.4234], ["Au", "2a", 0, 0, 0.5871], ["Au", "2b", 0, 0.5, 0.8148], ["Ga", "2b", 0, 0.5, 0.6606]], "relaxed_in": "r²SCAN", "starting_structure": "a calculated one from the Alexandria database"}, "ground_state": {"method": "r²SCAN", "program": "dft", "energy_above_hull_meV_per_atom": 66, "magnetic_order": "none"}, "notes_on_the_results": {"notes": ["The free electrons' plasma energy is 3.62 eV (3.9 along a, 3.4 along b and 3.5 along c). The plasmon is given for light polarised along a, where the crystal conducts best. That polarisation's ε₁ first rises through zero at 2.16 eV, but with an ε₂ of 13 that is too damped to count as a plasmon. The lowest zero that is sharp, or has little loss, is the plasmon at 11.34 eV.", "Up to 8 eV, the mean ε₂ of the transitions between bands has a local peak of 9.3 at 4.9 eV. For light polarised along a, the ε₂ of the transitions between bands is already over 1 at 0.3 eV, the lowest energy that is looked at, so no onset is given. A clear window, in which it stays under 1 just above the plasmon, is looked for only where the plasmon lies under 5 eV.", "At 633 nm, depending on the polarisation, it reflects 48% along a, 53% along b and 49% along c, a contrast of 5 points.", "The absorption of a small sphere of it in water has no strong, clear peak between 0.5 and 5 eV, but rises to 53 μm² per μm³ by 5 eV. The sphere's plasmon needs ε₁ near −3.5 and a small ε₂.", "From 2.75 eV to 3.85 eV, ε₁ is negative for one polarisation and positive for another, and that is the widest of several such stretches. But to count as hyperbolic it has to be larger in size than ε₂ in both, and no such range is 0.05 eV wide. Within that stretch it comes nearest at 3.20 eV, where ε is −2.7 + 8.0i along a, −0.09 + 5.4i along b and 3.5 + 6.0i along c.", "The remaining notes are on the crystal's structure and ground state.", "Another structure of this formula, one from Alexandria in space group Pmm2, lies 66 meV per atom below the crystal."]}, "run_times": {"this_property": ["r²SCAN single point with independent-particle optics (6 atoms, 480 k-points, 240-point k-mesh for the optics, 114 bands, k·p interpolation between the k-points): 2.3 min on 4 vCPUs (Intel Xeon)."]}}